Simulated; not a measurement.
{"formula": "Ba3NiTa2O9", "space_group": "P-3m1", "property": "the electronic and static permittivities, Born charges and optical vibrations at Γ", "method": {"name": "the dielectric response, starting from the crystal as relaxed in r²SCANh", "program": "our DFT code", "run_in": "r²SCAN, with HSE06's ε∞", "as_run": ["A magnet's response isn't set up here in r²SCANh, so the crystal was relaxed again in r²SCAN. Its cell is then 0.5% larger, and its gap on the k-mesh is 3.16 eV."], "in_general": "Perturbation theory gives the electronic permittivity and, except in most magnets, the Born charges. Where it can't take the ground state's functional, another stands in. Harmonic vibrations give the ions' part. Against measurements, r²SCAN's electronic permittivity was typically 5% off (HSE06's 2%), at worst 31% high or 66% low, and the top frequency 3%. Across 120 crystals, r²SCAN's static permittivity was typically 4% off below 20, and 21% above. Our DFT code gives the electrons' response and force constants. A repeat uses VASP. Our own scripts take slopes where runs give only forces or Berry phases, impose symmetry and sum rules, find the modes, and apply Gonze and Lee's formulas."}, "notes": ["A magnet's response isn't set up here in r²SCANh, so the crystal was relaxed again in r²SCAN. Its cell is then 0.5% larger, and its gap on the k-mesh is 3.16 eV."], "caution": "Some of these results are doubtful; see the notes after them.", "values": {"electronic_permittivity": "4.35 (in HSE06, on the structure from r²SCAN)", "static_permittivity": 25.4, "refractive_index": "2.084 (in HSE06, on the structure from r²SCAN)", "birefringence": "0.014 (in HSE06, on the structure from r²SCAN)", "lowest_optical_vibration_at_Γ_in_cm⁻¹": "99 (in r²SCAN)", "highest_vibration_at_Γ_without_the_longitudinal_shift_in_cm⁻¹": "810 (in r²SCAN)", "highest_vibration_at_Γ_with_the_longitudinal_shift_in_cm⁻¹": 810}, "structure": {"cell": {"a": 5.748, "c": 7.072}, "sites": [["Ba", "1a", 0, 0, 0], ["Ba", "2d", "1/3", "2/3", 0.3388], ["Ni", "1b", 0, 0, 0.5], ["Ta", "2d", "1/3", "2/3", 0.823], ["O", "3e", 0.5, 0, 0], ["O", "6i", 0.1714, 0.8286, 0.6749]], "relaxed_in": "r²SCANh", "starting_structure": "a measured one from the Crystallography Open Database"}, "notes_on_the_results": {"notes": ["Our DFT code calculated the vibrations at Γ and the Born charges in r²SCAN, from the forces and the Berry phases with atoms moved, for the relaxed crystal, in its magnetic order and averaged over that order's domains. Perturbation theory here doesn't take that functional with spin, so the electronic permittivity is HSE06's, on the same structure. The field's k-mesh was a little too coarse. So the response is corrected by half of the change that PBEsol+U shows from that mesh to a converged one, since HSE06's electronic permittivity changed by about that share in our tests. Uncorrected, its mean is 4.30. In our tests HSE06's electronic permittivity was 5% below the measured one in MnO, and 7 to 25% below PBEsol+U's in four oxides.", "Electronic permittivity ε∞, with the ions held: 4.37 in the plane of a and b and 4.30 along c, with a mean of 4.35. Well below the gap and above the vibrations, the mean gives a refractive index of 2.084, and the birefringence is 0.014, with the lower index for a field along c.", "Born charges in e, as means over directions: Ba1 +2.78 (principal values +2.42, +2.96 and +2.96), Ba2 +2.80, Ni +2.45, Ta +6.75, O1 −2.99 (principal values −5.20, −1.92 and −1.87), O2 −2.56 (principal values −3.93, −1.88 and −1.87).", "Static permittivity, with the ions free and the cell held: 27.1 in the plane of a and b and 22.1 along c, with a mean of 25.4. Of the 21.1 that the ions add to the mean, 6.15 comes from the vibration at 237 cm⁻¹ (kinetic energy 61% O and 38% Ni), 4.62 from that at 222 cm⁻¹ (47% O, 27% Ta and 25% Ni) and 2.89 from that at 283 cm⁻¹ (68% O and 28% Ta). The lowest vibration that adds 0.1 or more is at 99 cm⁻¹ (90% Ba), and adds 0.13. The polar vibrations' mean frequency, weighted by what each adds and taken over inverse squares, is 202 cm⁻¹.", "Optical vibrations at Γ, without the longitudinal shift, run from 99 to 810 cm⁻¹, and number 42. The lowest one's kinetic energy is 90% Ba, and the highest one's 100% O. With the field that a long polar wave brings, the highest frequency in any direction is 810 cm⁻¹.", "For comparison, the crystal was relaxed again and calculated wholly in PBEsol, with a U of 6.2 eV on Ni. Its volume there is 1.2% smaller. That gives a mean electronic permittivity of 4.96 and a static one of 27.7, with the lowest vibration at 95 cm⁻¹."], "on_the_method": {"caveats": ["Our DFT code calculated the vibrations at Γ and the Born charges in r²SCAN, from the forces and the Berry phases with atoms moved, for the relaxed crystal, in its magnetic order and averaged over that order's domains. Perturbation theory here doesn't take that functional with spin, so the electronic permittivity is HSE06's, on the same structure. The field's k-mesh was a little too coarse. So the response is corrected by half of the change that PBEsol+U shows from that mesh to a converged one, since HSE06's electronic permittivity changed by about that share in our tests. Uncorrected, its mean is 4.30. In our tests HSE06's electronic permittivity was 5% below the measured one in MnO, and 7 to 25% below PBEsol+U's in four oxides."]}}, "run_times": {"this_calculation": ["Our DFT code, r²SCAN single point, 2 runs (30 atoms, spin-polarised): 7 s (24 k-points) and 24 s (96 k-points) on 16 vCPUs (AMD EPYC).", "Our DFT code, r²SCAN relaxation (30 atoms, 24 k-points, spin-polarised, 6 steps): 13 s on 16 vCPUs (AMD EPYC).", "Our DFT code, r²SCAN single point with band energies, 2 runs (30 atoms, 96 k-points, spin-polarised): 35 s (bands at 26 k-points) and 41 s (bands at 74 k-points) on 16 vCPUs (AMD EPYC).", "Our DFT code, r²SCAN finite-difference Γ-point phonons with their ground state (30 atoms, 24 k-points, spin-polarised): 23 min on 16 vCPUs (AMD EPYC).", "Our DFT code, r²SCAN single point with Berry-phase polarisation, 28 runs (30 atoms, 48 k-points, spin-polarised): 88 s to 6.3 min each on 16 vCPUs, summing to 61 min.", "Our DFT code, HSE06 single point (30 atoms, 8 k-points, spin-polarised): 24 s on 16 vCPUs (AMD EPYC).", "Our DFT code, HSE06 DFPT permittivity and Born charges with their ground state (30 atoms, 8 k-points, spin-polarised): 12 min on 32 vCPUs (AMD EPYC).", "Our DFT code, PBEsol+U single point (30 atoms, 24 k-points, spin-polarised): 13 s on 4 vCPUs (AMD EPYC).", "Our DFT code, PBEsol+U single point, 2 runs (30 atoms, 96 k-points, spin-polarised): 23 to 31 s each on 16 vCPUs (AMD EPYC).", "Our DFT code, PBEsol+U single point with band energies, 6 runs (30 atoms, 96 k-points, spin-polarised): from 24 s (bands at 31 k-points) to 1.7 min (bands at 27 k-points) on 16 vCPUs, summing to 5.6 min.", "Our DFT code, PBEsol+U DFPT permittivity and Born charges with their ground state (30 atoms, 8 k-points, spin-polarised): 3.0 min on 16 vCPUs (AMD EPYC).", "Our DFT code, PBEsol+U DFPT permittivity and Born charges with their ground state (30 atoms, 24 k-points, 160-point k-mesh for the field's response in a reduced basis, spin-polarised): 12 min on 32 vCPUs (Intel Xeon).", "Our DFT code, PBEsol+U relaxation (30 atoms, 24 k-points, spin-polarised, 6 steps): 16 s on 16 vCPUs (AMD EPYC).", "Our DFT code, PBEsol+U DFPT Γ-point phonons, permittivity and Born charges with their ground state (30 atoms, 24 k-points, 160-point k-mesh for the field's response in a reduced basis, spin-polarised): 34 min on 32 vCPUs (Intel Xeon).", "Together these used 56 vCPU-hours."]}}